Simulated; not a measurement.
{"formula": "Y2Cu2Sn", "space_group": "P4/mbm", "property": "electric field gradients and quadrupole couplings", "method": {"name": "r²SCAN", "program": "dft", "known_error": "In our tests on 74 crystals, 83 quadrupole couplings of various elements lay typically 10% from the measured ones, and within 25% four times in five, though small ones can be far off."}, "notes": ["The gradients are for atoms at rest. Vzz is the tensor's principal value of largest size. A coupling is the size of eQVzz/h, for the isotope's tabulated quadrupole moment Q (Stone, IAEA, INDC(NDS)-0833, 2021).", "Spin–orbit coupling is left out, which can move the gradients at and beside Sn. In our tests it moved some heavy elements' by next to nothing, and Bi's in Bi₂Se₃ by over half."], "caution": "Some of these results are doubtful; see the notes after them.", "structure": {"cell": {"a": 7.403, "c": 3.827}, "sites": [["Y", "4g", 0.1727, 0.6727, 0], ["Cu", "4h", 0.3807, 0.8807, 0.5], ["Sn", "2b", 0, 0, 0.5]], "relaxed_in": "r²SCAN", "starting_structure": "a calculated one from the Alexandria database"}, "values": {"sites": {"Y": {"Vzz_1e21_V_per_m2": -5.01, "asymmetry": 0.41}, "Cu": {"Vzz_1e21_V_per_m2": -3.42, "asymmetry": 0.51, "Vzz_axis": "at right angles to c (towards a neighbouring Cu)", "isotope": "63Cu", "quadrupole_coupling_size_MHz": 18.2, "highest_NQR_line_MHz": 9.48}, "Sn": {"Vzz_1e21_V_per_m2": 6.38, "asymmetry": 0.0}}}, "ground_state": {"method": "r²SCAN", "program": "dft", "energy_above_hull_meV_per_atom": 55, "magnetic_order": "none"}, "notes_on_the_results": {"notes": ["By Löwdin's projections, Cu's d orbitals hold 9.70 electrons, and dxy + dx²−y² − (dxz + dyz)/2 − dz² is 0.00, with z along the axis of Vzz. These counts move charge from anions to cations, so they compare only between sites with like neighbours, and to about 0.03 electron. A positive imbalance makes Vzz more positive, but uneven p orbitals, which aren't counted, often outweigh it.", "At Y and Sn, a coarser mesh of k-points may change the gradient by up to a quarter, or by 0.04 × 10²¹ V/m² where it is small.", "The remaining notes are on the crystal's structure and ground state.", "Another structure of this formula, one from Alexandria in space group Cmmm, lies 13 meV per atom below the crystal."]}, "run_times": {"this_property": ["r²SCAN single point with electric field gradients (10 atoms, 1,944 k-points): 10 s on 16 vCPUs (AMD EPYC).", "r²SCAN single point with electric field gradients (10 atoms, 882 k-points): 21 s on 4 vCPUs (AMD EPYC).", "r²SCAN single point (10 atoms, 448 k-points): 21 s on 4 vCPUs (AMD EPYC).", "Together these used 5.5 vCPU-minutes."]}}